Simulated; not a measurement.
{"formula": "MnVO4", "space_group": "Cmcm", "property": "magnetic ordering temperature, exchange couplings and magnons", "method": {"name": "r²SCAN+U (U = 1.7 eV on Mn and 1 eV on V) fit to collinear orders' energies, with a classical Monte Carlo", "program": "The DFT code and UppASD 6.0.2", "known_error": "On oxides and fluorides with a U it was mostly too low, and came within a quarter of the measured ordering temperature for 7 of 9 in our first test but only 1 of 11 in a second, where it gave 0.1 to 2 times the measured one, and it was far too high for a ferromagnetic iodide."}, "notes": ["The couplings are from the energies of collinear orders, with the relaxed crystal held. 15 runs were made, in cells of up to 24 atoms. The k-meshes have 72 to 144 points.", "The magnons are from linear spin-wave theory without anisotropy.", "The Curie–Weiss temperature is much rougher than an ordering temperature, and can have the wrong sign where couplings compete.", "A coupling's neighbours are the number of such pairs that an atom of its first site has, on average.", "With the same couplings, quantum spins S would have mean-field and Curie–Weiss temperatures (S + 1)/S times as large as these classical ones.", "With a U the couplings and magnons may still be too strong. Classical spins order too low, which can hide that in the temperature.", "The remaining notes are on the crystal's structure and ground state.", "In our tests on oxides, the gap in r²SCAN with a U missed measured ones by 0.5 eV on average, and was about as often too wide as too narrow.", "r²SCAN+U can choose the wrong magnetic order, or give one to a crystal that really has none."], "caution": "The crystal's structure or ground state is in some doubt; see the notes after the results.", "values": {"neel_temperature_K": 57, "mean_field_temperature_K": 99, "curie_weiss_temperature_K": 41, "model_keeps_the_order": true, "magnon_bandwidth_meV": 23, "fastest_magnon_speed_km_per_s": 2.8, "slowest_magnon_speed_km_per_s": 1.4, "mean_spins_with_what_they_induce_μB": {"Mn": 4.0}, "chief_couplings": [{"pair": "Mn–Mn", "distance_Å": 3.17, "neighbours": 2, "spins": "parallel", "J_meV": 9.5}, {"pair": "Mn–Mn", "distance_Å": 4.93, "neighbours": 4, "spins": "opposed", "J_meV": -1.9}, {"pair": "Mn–Mn", "distance_Å": 5.59, "neighbours": 2, "spins": "parallel", "J_meV": -0.34}, {"pair": "Mn–Mn", "distance_Å": 6.34, "neighbours": 2, "spins": "parallel", "J_meV": -0.21}, {"pair": "Mn–Mn", "distance_Å": 6.43, "neighbours": 4, "spins": "parallel", "J_meV": 0.06}]}, "structure": {"cell": {"a": 5.591, "b": 8.122, "c": 6.339}, "sites": [["Mn", "4a", 0, 0, 0], ["V", "4c", 0, 0.3521, 0.25], ["O", "8f", 0, 0.2286, 0.0365], ["O", "8g", 0.2425, 0.9739, 0.25]], "relaxed_in": "r²SCAN+U (U = 1.7 eV on Mn and 1 eV on V)", "starting_structure": "a calculated one from the Materials Project"}, "ground_state": {"method": "r²SCAN+U", "program": "dft", "energy_above_hull_meV_per_atom": 19, "magnetic_order": "antiferromagnetic"}, "notes_on_the_results": {"notes": ["They are fitted to E = −Σ J e·e over pairs of unit vectors, so a positive J favours parallel spins. There are 6 couplings, out to 6.4 Å, which take in those of longer bonds. Of the couplings, 1 is too small to tell from none, and taken as none. The fit misses the energies by 0.03 meV per spin, where those energies span 27 meV per spin.", "All of one atom's couplings add up to: Mn +25.7 meV. In such a sum each counts as positive where it favours this order. In the model, parallel spins lie 7.6 meV per spin above this order, with the structure held.", "In the model this order is stable against every small turn, so no spiral, canting or other order lies lower.", "The remaining notes are on the crystal's structure and ground state.", "Another structure of this formula, one from the Materials Project in space group Imma, lies 13 meV per atom below the crystal."]}, "run_times": {"this_property": ["r²SCAN+U single point, 13 runs (24 atoms, 72 k-points, spin-polarised): 10 to 25 s each on 16 vCPUs (AMD EPYC), summing to 3.2 min.", "r²SCAN+U single point, 2 runs (12 atoms, 144 k-points, spin-polarised): 15 to 20 s each on 4 vCPUs (AMD EPYC).", "UppASD, classical Heisenberg Monte Carlo temperature scan with the model's ground state and spin waves (4 spins and 28 couplings per cell, supercells of some thousands of spins): 13 s on 16 vCPUs (Intel Xeon).", "Together these used 58 vCPU-minutes."]}}